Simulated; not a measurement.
{"formula": "Ag7PbP3S12", "space_group": "P2_1/c", "property": "relaxed structure and ground state", "method": {"name": "revPBE", "program": "dft", "in_general": "The crystal is relaxed with density functional theory in a plane-wave PAW code, using revPBE, a GGA functional, with spin. DFT starts from a learned potential's guess (PET-MAD or PET-OMat) where that lies near the starting structure, and from the starting structure too where the guess goes far. A few collinear magnetic orders are tried wherever a moment survives, and the relaxation keeps the starting symmetry unless such an order lowers it. All this is at 0 K, for perfectly ordered crystals, without zero-point energy, spin–orbit coupling, a Hubbard U or long-range dispersion forces.", "caveats": ["Spin–orbit coupling, which is left out, may narrow this gap. In our tests on 186 insulators with lead, pooled over methods from PBE and r²SCAN to hybrids and G₀W₀, it took 0.3 eV off the gap in the median, and up to 1.4."]}, "values": {"volume_Å3_per_atom": 24.64, "density_g_per_cm3": 4.22, "formation_energy_eV_per_atom": -0.196, "band_gap_eV": 1.73, "least_direct_gap_eV": 1.73, "magnetic_order": "none"}, "structure": {"cell": {"a": 11.152, "b": 10.381, "c": 22.632, "beta": 120.11}, "sites": [["Ag", "4e", 0.0175, 0.0781, 0.3925], ["Ag", "4e", 0.0445, 0.6398, 0.5707], ["Ag", "4e", 0.3082, 0.1063, 0.2433], ["Ag", "4e", 0.3165, 0.6188, 0.0831], ["Ag", "4e", 0.3486, 0.6361, 0.9095], ["Ag", "4e", 0.393, 0.4932, 0.5269], ["Ag", "4e", 0.3848, 0.1111, 0.758], ["Pb", "4e", 0.0934, 0.5278, 0.3035], ["P", "4e", 0.0335, 0.7296, 0.4183], ["P", "4e", 0.3202, 0.7526, 0.7344], ["P", "4e", 0.3426, 0.2443, 0.4038], ["S", "4e", 0.0743, 0.2592, 0.6875], ["S", "4e", 0.0964, 0.2343, 0.0436], ["S", "4e", 0.1286, 0.2385, 0.35], ["S", "4e", 0.1454, 0.5538, 0.4391], ["S", "4e", 0.1753, 0.6144, 0.954], ["S", "4e", 0.2121, 0.7339, 0.7866], ["S", "4e", 0.2468, 0.5788, 0.1725], ["S", "4e", 0.2764, 0.5957, 0.6695], ["S", "4e", 0.3905, 0.0807, 0.8709], ["S", "4e", 0.4193, 0.249, 0.0075], ["S", "4e", 0.4219, 0.0886, 0.3753], ["S", "4e", 0.4708, 0.2364, 0.199]], "relaxed_in": "revPBE", "starting_structure": "a measured one from the Crystallography Open Database", "before_relaxation": {"space_group": "P2_1/c", "cell": {"a": 10.74, "b": 9.899, "c": 21.078, "beta": 118.68}, "sites": [["Ag", "4e", 0.0198, 0.1054, 0.4298], ["Ag", "4e", 0.0321, 0.6089, 0.5712], ["Ag", "4e", 0.3215, 0.1099, 0.2414], ["Ag", "4e", 0.3365, 0.6953, 0.0858], ["Ag", "4e", 0.3581, 0.6426, 0.9187], ["Ag", "4e", 0.3824, 0.5097, 0.5307], ["Ag", "4e", 0.3886, 0.1053, 0.7566], ["Pb", "4e", 0.0662, 0.5434, 0.2809], ["P", "4e", 0.0272, 0.7434, 0.417], ["P", "4e", 0.3133, 0.7493, 0.732], ["P", "4e", 0.3305, 0.2486, 0.4052], ["S", "4e", 0.0863, 0.2434, 0.6935], ["S", "4e", 0.1126, 0.2418, 0.0444], ["S", "4e", 0.115, 0.2376, 0.3516], ["S", "4e", 0.1424, 0.567, 0.4332], ["S", "4e", 0.173, 0.6031, 0.9599], ["S", "4e", 0.1973, 0.7095, 0.7837], ["S", "4e", 0.2389, 0.5788, 0.1696], ["S", "4e", 0.286, 0.5947, 0.66], ["S", "4e", 0.3788, 0.0693, 0.8726], ["S", "4e", 0.4021, 0.2494, 0.0137], ["S", "4e", 0.4211, 0.092, 0.3771], ["S", "4e", 0.4795, 0.2376, 0.1927]]}}, "measured": ["The calculation began from the structure of COD 4344998 (Fan et al., Inorganic Chemistry, 2017, doi:10.1021/acs.inorgchem.6b02667)."], "notes_on_the_results": {"notes": ["Relaxed Ag₇PbP₃S₁₂: space group P2_1/c, 92 atoms in the primitive cell, 24.64 Å³ per atom, 4.22 g/cm³", "Neighbours: Ag1 and Ag6 have 3 S at 2.53 to 2.59 Å and 1 Ag at 3.18 to 3.21 Å [AgS₃, with angles of 106 to 142°]. Ag2 has 3 S (1 at 2.46, 1 at 2.47 and 1 at 2.85 Å, the nearest two 149° apart) and 1 Ag at 3.21 Å [AgS₃, with angles of 98, 110 and 149°]. Ag3 has 4 S at 2.59 to 2.82 Å and 1 Ag at 3.03 Å [AgS₄ tetrahedron, angles 94 to 121°]. Ag4 has 3 S (1 at 2.53, 1 at 2.54 and 1 at 2.60 Å) [AgS₃ trigonal plane]. Ag5 has 4 S (2 at 2.60, 1 at 2.61 and 1 at 2.71 Å) [AgS₄ tetrahedron, angles 97 to 115°]. Ag7 has 5 S (3 at 2.54 to 2.65 and 2 at 3.28 to 3.37 Å) and 1 Ag at 3.03 Å [2 more S at 3.87 to 3.98 Å]. Pb has 5 S at 2.84 to 3.14 Å. P1, P2 and P3 have 4 S at 2.03 to 2.13 Å. S1 has 1 P at 2.07 Å, 2 Ag at 2.65 and 3.37 Å and 1 Pb at 2.97 Å. S2 has 1 P at 2.03 Å and 1 Ag at 2.46 Å (P–S–Ag 103°). S3 and S6 have 1 P at 2.07 to 2.08 Å, 1 Ag at 2.54 to 2.61 Å and 1 Pb at 2.92 to 3.14 Å. S4 and S9 have 1 P at 2.13 Å, 2 Ag at 2.53 to 2.85 Å and 1 Pb at 2.84 to 3.08 Å. S5, S7 and S11 have 1 P at 2.09 to 2.13 Å and 3 Ag at 2.53 to 2.71 Å. S8 has 1 P at 2.08 Å and 3 Ag (1 at 2.47, 1 at 2.59 and 1 at 3.28 Å). S10 and S12 have 1 P at 2.05 to 2.06 Å and 2 Ag at 2.55 to 2.82 Å. The shortest Ag–P distance is 3.52 Å and Ag–Pb 4.00 Å.", "DFT ends in this structure both from the starting structure and from a learned potential's guess.", "Formation energy: −0.196 eV per atom, from fcc Ag (space group Fm-3m), fcc Pb (space group Fm-3m), black P (space group Cmce; measured enthalpies usually start from red P or else from white P, which lies higher) and orthorhombic S₈ (space group Fddd).", "Magnetism: no moments survive from a start with parallel spins.", "Band gap (revPBE): 1.73 eV, direct, at Γ. Spin–orbit coupling, which is left out, may narrow this gap. In our tests on 186 insulators with lead, pooled over methods from PBE and r²SCAN to hybrids and G₀W₀, it took 0.3 eV off the gap in the median, and up to 1.4."]}, "run_times": {"this_calculation": ["The learned potential PET-MAD, first guess at the structure, which DFT may not use (92 atoms): 18 s on 4 vCPUs (Intel Xeon).", "revPBE single point, 3 runs (92 atoms): from 36 s (18 k-points) to 2.1 min (8 k-points, spin-polarised) on 16 vCPUs, summing to 3.6 min.", "revPBE relaxation, 3 runs (92 atoms): from 28 s (4 k-points, 2 steps) to 1.7 min (8 k-points, 14 steps) on 16 vCPUs (AMD EPYC), summing to 2.7 min.", "revPBE single point with band energies, 2 runs (92 atoms, 4 k-points): 23 s (bands at 5 k-points) and 2.5 min (bands at 38 k-points) on 16 vCPUs (AMD EPYC).", "Together these used 2.5 vCPU-hours."]}}